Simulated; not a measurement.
{"material": "TiRu on AlGaN₂(000-1)", "family": "contacts to nitride semiconductors", "design": {"semiconductor": "AlGaN2", "face": "(000-1)", "contact": "TiRu"}, "name": "TiRu on AlGaN₂(000-1)", "semiconductor": "AlGaN2", "semiconductor_face": "(000-1)", "contact": "TiRu", "contact_structure": "relaxed from COD 1537946", "contact_space_group": "Pm-3m", "spin": "none, so any magnetic order is left out", "terminating_element": null, "segregated_element": null, "method": "Periodic cells of alternating semiconductor and contact, each with two interfaces and its own orientation of the contact, which takes the strain. The learned potential PET-MAD chose each cell's endings and arrangement. Our DFT code then relaxed all but the semiconductor's middle in r²SCAN (PAW, 480 eV). A barrier joins r²SCAN's Fermi level to the bulk's HSE06 band edges through the electrostatic potential in that middle, with spin–orbit coupling in the valence edge. It is the named face's, and the interface energy is the mean of that face's and the opposite one's. The interface energy is against the bulk semiconductor and the strained contact, whose strain energy is the learned potential's, at the chemical potentials given, which are in the middle of any range that is left free, and against the pure element for any added atoms. That with no reservoir has each cell at the potentials that favour it least, of those that the two crystals allow with the difference between the two mixed elements held as given. A relaxation has settled once its forces are under 0.12 eV/Å and the next step promises under 0.03 eV, or once they are under 0.35 eV/Å and two steps have gained under 0.03 eV.", "check_against_measurements": {"summary": "This method failed its comparison with measurements on such contacts. Against published electron barriers of 13 contacts on GaN and AlN, it was 1.16 eV off (root mean square), though studies of n-type and p-type layers differ by more than that among themselves. Within one study, the difference between two contacts was 1.00 eV off, which is worse than the 0.42 eV of predicting none. AlGaN₂, BN, most compounds and interface energies are unchecked. That comparison came before the search was made to favour stoichiometric faces, and a rerun of most of its cases was still worse than predicting none. The calculated gaps of GaN and AlN are 3.15 and 5.61 eV, against a measured 3.43 (Liu et al., MRS Proceedings) and 6.02 (Physical Review B 82, 075208, 2010). So these values are this method's, and aren't known to be a real contact's.", "properties": {}}, "notes": ["across this face the ordered alloy is a stack of pure planes, and each face is tried with only three of its four endings, so which parent compound's layer the contact meets, and a surplus of up to a plane, needn't be a preference", "on this polar face the barrier is rough, as the potential's slope in the semiconductor's middle is followed in a straight line to the face", "every interface is clean and at 0 K; the search lets the outer 3 to 4 Å of each crystal mix, which for a reactive metal can take up most or all of the contact, as that may be only 11 Å thick", "the search is short and can miss the lowest arrangement, and the barriers have no image lowering or band bending", "the k-mesh is shifted to leave out the zone's centre, so states at a band's very edge aren't sampled; a negative barrier means that the Fermi level lies in the band, and its size is rough", "VASP supplied the band edges' small steps from the k-mesh to the true extrema, and the spin–orbit shift", "the two mixed elements' chemical potentials differ as the energies of formation of AlN and GaN do, or as nearly as the contact allows", "in choosing the cells, any more or less N than a stoichiometric face has was priced at whichever end of the semiconductor's range of chemical potentials favours it least", "AlGaN₂ is an ordered crystal, which stands for the alloy with equal parts", "the search could add or remove outer atoms, so the element that meets the contact needn't be the one that usually ends this face"], "caution": "Some of these results are doubtful; see the notes after them.", "electron_barrier_eV": 1.66, "hole_barrier_eV": 2.52, "hse06_band_gap_eV": 4.18, "interface_energy_J_per_m2": 1.58, "interface_energy_with_no_reservoir_J_per_m2": 3.02, "values_are": "means over the cells", "cells_without_a_result": 0, "barrier_standard_error_eV": 0.36, "barrier_standard_error_is": "from these cells' scatter", "chemical_potentials_against_the_elements_eV": {"Al": -2.6, "Ga": -0.65, "N": -0.65, "Ti": -0.85, "Ru": -0.85}, "cells": [{"contact_face": "(111)", "contact_strains_percent": [-4.0, -4.0], "area_angstrom2": 60.0, "formula": "Al28Ga28N64Ru22Ti29", "electron_barrier_eV": 1.3, "hole_barrier_eV": 2.88, "interface_energy_J_per_m2": 1.47, "rough_electron_barrier_at_the_opposite_face_eV": 1.05, "k_mesh": [4, 4, 1], "largest_force_eV_per_angstrom": 0.108, "relaxation_settled": true, "thickest_mixed_layer_angstrom": 1.8, "contact_atoms": 51, "contact_atoms_over_3.6_angstrom_from_the_semiconductors": 24, "structure_from_the_learned_potential": {"lattice_angstrom": [[6.291, 5.448, 0.0], [-7.864, 2.724, 0.0], [-4.774, 0.29, 34.182]], "species": ["Ru", "Ru", "Ru", "Ru", "Ti", "Ti", "Ti", "Ru", "Ru", "N", "Ti", "Ti", "N", "N", "N", "N", "N", "N", "Ti", "Ti", "Ti", "Ga", "Ga", "Ga", "N", "N", "N", "N", "N", "N", "N", "Ga", "Ga", "Ga", "Ga", "Al", "Al", "Al", "Al", "Al", "Al", "Al", "N", "N", "N", "N", "N", "N", "N", "Ga", "Ga", "Ga", "Ga", "Ga", "Ga", "Ga", "N", "N", "N", "N", "N", "N", "N", "Al", "Al", "Al", "Al", "Al", "Al", "Al", "N", "N", "N", "N", "N", "N", "N", "Ga", "Ga", "Ga", "Ga", "Ga", "Ga", "Ga", "N", "N", "N", "N", "N", "N", "N", "Al", "Al", "Al", "Al", "Al", "Al", "Al", "N", "N", "N", "N", "N", "N", "N", "Ga", "Ga", "Ga", "Ga", "Ga", "Ga", "Ga", "N", "N", "N", "N", "N", "N", "N", "Al", "Al", "Al", "Al", "Al", "Al", "Al", "N", "N", "N", "N", "N", "N", "N", "Ti", "Ti", "Ti", "Ti", "Ti", "N", "Ru", "Ru", "Ru", "Ru", "Ti", "Ti", "Ti", "Ti", "Ru", "Ru", "Ru", "Ru", "Ti", "Ti", "Ti", "Ti", "Ru", "Ru", "Ru", "Ru", "Ti", "Ti", "Ti", "Ti", "Ru", "Ru", "Ru", "Ru", "Ti", "Ti", "Ti", "Ti"], "cartesian_positions_angstrom": [[-1.627, 0.61, -13.14], [-2.405, 4.786, -13.173], [1.598, 3.318, -13.067], [-5.469, 2.08, -13.01], [3.8, 3.801, -12.157], [-0.178, 1.323, -11.214], [0.519, 5.368, -12.065], [-1.606, 6.93, -11.61], [-4.642, 4.217, -11.193], [-0.009, 3.346, -11.608], [-1.619, 4.357, -10.617], [-3.206, 1.611, -10.972], [4.706, 6.502, -9.832], [3.394, 3.493, -10.011], [-1.296, 6.148, -9.688], [-3.148, 3.354, -9.982], [1.448, 1.336, -9.912], [1.592, 6.025, -10.135], [1.468, 3.357, -10.244], [0.276, 7.564, -10.317], [-2.952, 7.293, -9.704], [-1.58, 1.052, -7.852], [-3.172, 3.591, -8.023], [1.588, 6.249, -8.058], [-1.595, 8.183, -7.316], [1.55, 2.755, -7.275], [-3.134, 5.41, -7.298], [-4.754, 2.671, -7.406], [-1.591, 2.807, -7.23], [3.172, 5.446, -7.32], [0.094, 5.406, -7.197], [-6.321, 3.695, -7.93], [-0.064, 3.676, -8.102], [3.148, 3.594, -7.835], [-1.459, 6.285, -7.711], [-4.726, 2.705, -5.43], [-3.15, 5.43, -5.363], [-1.576, 2.752, -5.349], [0.041, 5.43, -5.33], [-0.005, 0.006, -5.372], [1.561, 2.733, -5.364], [3.151, 5.454, -5.38], [-6.288, 3.626, -4.85], [3.147, 3.635, -4.836], [-3.171, 3.625, -4.827], [-1.568, 6.35, -4.843], [-1.572, 0.915, -4.833], [0.002, 3.626, -4.787], [1.593, 6.363, -4.816], [-6.291, 3.632, -2.846], [3.145, 3.632, -2.846], [-3.145, 3.632, -2.846], [-1.573, 6.356, -2.846], [-1.573, 0.908, -2.846], [0.0, 3.632, -2.846], [1.573, 6.356, -2.846], [-4.718, 2.724, -2.178], [-3.145, 5.448, -2.178], [-1.573, 2.724, -2.178], [0.0, 5.448, -2.178], [0.0, 0.0, -2.178], [1.573, 2.724, -2.178], [3.145, 5.448, -2.178], [-4.718, 2.724, -0.286], [-3.145, 5.448, -0.286], [-1.573, 2.724, -0.286], [0.0, 5.448, -0.286], [0.0, 0.0, -0.286], [1.573, 2.724, -0.286], [3.145, 5.448, -0.286], [-6.291, 3.632, 0.286], [3.145, 3.632, 0.286], [-3.145, 3.632, 0.286], [-1.573, 6.356, 0.286], [-1.573, 0.908, 0.286], [0.0, 3.632, 0.286], [1.573, 6.356, 0.286], [-6.291, 3.632, 2.252], [3.145, 3.632, 2.252], [-3.145, 3.632, 2.252], [-1.573, 6.356, 2.252], [-1.573, 0.908, 2.252], [0.0, 3.632, 2.252], [1.573, 6.356, 2.252], [-4.718, 2.724, 2.919], [-3.145, 5.448, 2.919], [-1.573, 2.724, 2.919], [0.0, 5.448, 2.919], [0.0, 0.0, 2.919], [1.573, 2.724, 2.919], [3.145, 5.448, 2.919], [-4.709, 2.728, 4.801], [-3.145, 5.44, 4.801], [-1.578, 2.73, 4.799], [-0.004, 5.45, 4.806], [0.001, 0.0, 4.799], [1.575, 2.719, 4.804], [3.15, 5.452, 4.806], [-6.285, 3.619, 5.395], [3.154, 3.628, 5.381], [-3.144, 3.631, 5.441], [-1.586, 6.358, 5.396], [-1.564, 0.921, 5.392], [-0.006, 3.624, 5.382], [1.57, 6.365, 5.38], [-0.016, 3.606, 7.317], [3.175, 3.63, 7.317], [1.561, 6.382, 7.317], [-1.55, 0.948, 7.333], [-6.274, 3.594, 7.335], [-1.615, 6.362, 7.339], [-3.144, 3.634, 7.42], [3.152, 5.473, 7.922], [1.589, 2.709, 7.941], [-0.023, 5.434, 7.933], [-0.005, 0.006, 8.042], [-3.153, 5.454, 8.113], [-4.72, 2.717, 8.115], [-1.561, 2.732, 8.128], [3.148, 5.519, 9.745], [1.655, 2.666, 9.759], [-0.057, 5.43, 9.751], [-0.027, 0.016, 9.918], [-3.158, 5.486, 10.039], [-4.724, 2.688, 10.038], [-1.552, 2.726, 10.053], [3.1, 3.761, 10.453], [1.509, 6.238, 10.446], [0.148, 3.608, 10.514], [-1.509, 6.371, 10.524], [-6.329, 3.663, 10.57], [-1.62, 0.865, 10.568], [-3.147, 3.642, 10.656], [1.554, 4.489, 11.723], [-0.522, 6.667, 12.317], [0.948, 1.791, 12.398], [4.205, 5.457, 12.438], [-3.211, 3.632, 12.738], [0.736, 5.481, 13.137], [3.003, 2.698, 13.674], [-3.97, 1.387, 13.738], [-0.072, 0.075, 13.8], [-0.895, 4.248, 13.811], [-2.485, 5.97, 14.541], [-1.593, 1.93, 14.593], [-5.549, 3.199, 14.624], [1.586, 4.486, 14.663], [-3.205, 3.668, 15.553], [3.868, 5.048, 15.584], [0.74, 2.31, 15.608], [-0.076, 6.406, 15.637], [-0.856, 4.144, 16.475], [3.106, 2.745, 16.492], [-3.979, 1.398, 16.468], [-0.061, 0.042, 16.509], [1.52, 4.572, 17.427], [-2.427, 5.94, 17.406], [-1.637, 1.865, 17.402], [-5.548, 3.229, 17.428], [-3.232, 3.65, 18.389], [0.74, 2.287, 18.368], [-0.043, 6.441, 18.357], [3.882, 5.052, 18.333], [-0.876, 4.101, 19.222], [3.124, 2.755, 19.293], [-4.003, 1.427, 19.249], [-0.054, 0.062, 19.222], [-5.665, 3.252, 20.582], [-1.626, 1.771, 20.296], [-2.367, 6.034, 20.178], [1.559, 4.606, 20.112]]}, "structure_relaxed_in_r2scan": {"lattice_angstrom": [[6.291, 5.448, 0.0], [-7.864, 2.724, 0.0], [-4.69, 0.178, 34.134]], "species": ["Ru", "Ru", "Ru", "Ru", "Ti", "Ti", "Ti", "Ru", "Ru", "N", "Ti", "Ti", "N", "N", "N", "N", "N", "N", "Ti", "Ti", "Ti", "Ga", "Ga", "Ga", "N", "N", "N", "N", "N", "N", "N", "Ga", "Ga", "Ga", "Ga", "Al", "Al", "Al", "Al", "Al", "Al", "Al", "N", "N", "N", "N", "N", "N", "N", "Ga", "Ga", "Ga", "Ga", "Ga", "Ga", "Ga", "N", "N", "N", "N", "N", "N", "N", "Al", "Al", "Al", "Al", "Al", "Al", "Al", "N", "N", "N", "N", "N", "N", "N", "Ga", "Ga", "Ga", "Ga", "Ga", "Ga", "Ga", "N", "N", "N", "N", "N", "N", "N", "Al", "Al", "Al", "Al", "Al", "Al", "Al", "N", "N", "N", "N", "N", "N", "N", "Ga", "Ga", "Ga", "Ga", "Ga", "Ga", "Ga", "N", "N", "N", "N", "N", "N", "N", "Al", "Al", "Al", "Al", "Al", "Al", "Al", "N", "N", "N", "N", "N", "N", "N", "Ti", "Ti", "Ti", "Ti", "Ti", "N", "Ru", "Ru", "Ru", "Ru", "Ti", "Ti", "Ti", "Ti", "Ru", "Ru", "Ru", "Ru", "Ti", "Ti", "Ti", "Ti", "Ru", "Ru", "Ru", "Ru", "Ti", "Ti", "Ti", "Ti", "Ru", "Ru", "Ru", "Ru", "Ti", "Ti", "Ti", "Ti"], "cartesian_positions_angstrom": [[-1.673, 0.711, -13.181], [-2.453, 4.875, -13.165], [1.525, 3.41, -13.07], [-5.508, 2.114, -12.993], [3.757, 3.91, -12.198], [-0.267, 1.361, -11.199], [0.41, 5.423, -12.07], [-1.68, 7.03, -11.642], [-4.654, 4.281, -11.258], [-0.068, 3.412, -11.571], [-1.724, 4.358, -10.682], [-3.28, 1.624, -10.954], [4.633, 6.491, -9.834], [3.368, 3.532, -10.032], [-1.29, 6.109, -9.722], [-3.209, 3.357, -9.978], [1.426, 1.346, -9.922], [1.559, 6.062, -10.077], [1.458, 3.369, -10.294], [0.231, 7.592, -10.36], [-2.951, 7.289, -9.746], [-1.591, 1.033, -7.878], [-3.172, 3.59, -8.032], [1.578, 6.261, -8.066], [-1.593, 8.169, -7.318], [1.578, 2.738, -7.249], [-3.13, 5.412, -7.3], [-4.753, 2.679, -7.373], [-1.588, 2.795, -7.24], [3.161, 5.446, -7.3], [0.093, 5.399, -7.192], [-6.318, 3.694, -7.96], [-0.033, 3.654, -8.096], [3.149, 3.602, -7.877], [-1.449, 6.267, -7.77], [-4.726, 2.707, -5.434], [-3.149, 5.43, -5.381], [-1.573, 2.746, -5.367], [0.038, 5.428, -5.341], [-0.002, 0.0, -5.391], [1.569, 2.727, -5.368], [3.148, 5.452, -5.388], [-6.29, 3.622, -4.828], [3.152, 3.634, -4.816], [-3.164, 3.625, -4.815], [-1.568, 6.347, -4.826], [-1.569, 0.912, -4.82], [0.004, 3.622, -4.779], [1.591, 6.361, -4.8], [-6.291, 3.632, -2.846], [3.145, 3.632, -2.846], [-3.145, 3.632, -2.846], [-1.573, 6.356, -2.846], [-1.573, 0.908, -2.846], [0.0, 3.632, -2.846], [1.573, 6.356, -2.846], [-4.718, 2.724, -2.178], [-3.145, 5.448, -2.178], [-1.573, 2.724, -2.178], [0.0, 5.448, -2.178], [0.0, 0.0, -2.178], [1.573, 2.724, -2.178], [3.145, 5.448, -2.178], [-4.718, 2.724, -0.286], [-3.145, 5.448, -0.286], [-1.573, 2.724, -0.286], [0.0, 5.448, -0.286], [0.0, 0.0, -0.286], [1.573, 2.724, -0.286], [3.145, 5.448, -0.286], [-6.291, 3.632, 0.286], [3.145, 3.632, 0.286], [-3.145, 3.632, 0.286], [-1.573, 6.356, 0.286], [-1.573, 0.908, 0.286], [0.0, 3.632, 0.286], [1.573, 6.356, 0.286], [-6.291, 3.632, 2.252], [3.145, 3.632, 2.252], [-3.145, 3.632, 2.252], [-1.573, 6.356, 2.252], [-1.573, 0.908, 2.252], [0.0, 3.632, 2.252], [1.573, 6.356, 2.252], [-4.718, 2.724, 2.919], [-3.145, 5.448, 2.919], [-1.573, 2.724, 2.919], [0.0, 5.448, 2.919], [0.0, 0.0, 2.919], [1.573, 2.724, 2.919], [3.145, 5.448, 2.919], [-4.713, 2.73, 4.811], [-3.149, 5.443, 4.811], [-1.582, 2.732, 4.808], [-0.008, 5.453, 4.816], [-0.002, 0.004, 4.808], [1.572, 2.722, 4.814], [3.147, 5.455, 4.816], [-6.288, 3.624, 5.386], [3.15, 3.633, 5.374], [-3.147, 3.635, 5.43], [-1.59, 6.363, 5.388], [-1.566, 0.924, 5.385], [-0.009, 3.628, 5.374], [1.567, 6.368, 5.375], [-0.026, 3.612, 7.325], [3.169, 3.637, 7.327], [1.558, 6.39, 7.329], [-1.556, 0.952, 7.343], [-6.279, 3.603, 7.344], [-1.622, 6.369, 7.347], [-3.149, 3.637, 7.427], [3.147, 5.478, 7.913], [1.582, 2.719, 7.923], [-0.027, 5.443, 7.91], [-0.008, 0.013, 8.026], [-3.16, 5.457, 8.092], [-4.726, 2.725, 8.097], [-1.568, 2.736, 8.112], [3.141, 5.525, 9.76], [1.638, 2.692, 9.764], [-0.059, 5.436, 9.747], [-0.028, 0.033, 9.929], [-3.174, 5.491, 10.045], [-4.748, 2.698, 10.052], [-1.554, 2.725, 10.072], [3.097, 3.762, 10.427], [1.5, 6.255, 10.406], [0.128, 3.632, 10.472], [-1.529, 6.377, 10.489], [-6.334, 3.691, 10.542], [-1.624, 0.866, 10.555], [-3.157, 3.645, 10.64], [1.54, 4.512, 11.731], [-0.665, 6.574, 12.319], [1.015, 1.761, 12.415], [4.239, 5.417, 12.435], [-3.218, 3.642, 12.694], [0.724, 5.506, 13.121], [3.047, 2.7, 13.673], [-3.969, 1.352, 13.712], [-0.056, 0.048, 13.8], [-0.868, 4.241, 13.765], [-2.48, 5.943, 14.545], [-1.574, 1.915, 14.556], [-5.527, 3.17, 14.602], [1.61, 4.47, 14.627], [-3.185, 3.648, 15.497], [3.901, 5.034, 15.534], [0.752, 2.285, 15.539], [-0.052, 6.396, 15.581], [-0.827, 4.116, 16.441], [3.118, 2.722, 16.461], [-3.944, 1.379, 16.431], [-0.031, 0.02, 16.487], [1.535, 4.548, 17.356], [-2.412, 5.911, 17.351], [-1.607, 1.854, 17.349], [-5.531, 3.21, 17.374], [-3.209, 3.628, 18.35], [0.762, 2.267, 18.342], [-0.021, 6.413, 18.308], [3.905, 5.031, 18.286], [-0.86, 4.082, 19.17], [3.135, 2.732, 19.235], [-3.967, 1.404, 19.168], [-0.044, 0.03, 19.182], [-5.646, 3.229, 20.569], [-1.612, 1.756, 20.242], [-2.356, 5.999, 20.132], [1.589, 4.596, 20.046]]}}, {"contact_face": "(111)", "contact_strains_percent": [-4.0, -4.0], "area_angstrom2": 60.0, "formula": "Al28Ga28N63Ru24Ti31", "electron_barrier_eV": 2.02, "hole_barrier_eV": 2.17, "interface_energy_J_per_m2": 1.69, "rough_electron_barrier_at_the_opposite_face_eV": 1.83, "k_mesh": [4, 4, 1], "largest_force_eV_per_angstrom": 0.116, "relaxation_settled": true, "thickest_mixed_layer_angstrom": 1.4, "contact_atoms": 55, "contact_atoms_over_3.6_angstrom_from_the_semiconductors": 27, "structure_from_the_learned_potential": {"lattice_angstrom": [[6.291, 5.448, 0.0], [-7.864, 2.724, 0.0], [0.069, 3.78, 35.012]], "species": ["Ru", "Ru", "Ru", "Ru", "Ti", "Ti", "Ti", "Ti", "Ru", "Ru", "Ru", "Ru", "N", "Ti", "N", "Ti", "N", "Ti", "N", "N", "Ti", "Ti", "N", "Ti", "N", "Ga", "Ga", "Ga", "N", "N", "N", "Ga", "N", "N", "Ga", "Ga", "N", "Ga", "Al", "Al", "Al", "Al", "Al", "Al", "Al", "N", "N", "N", "N", "N", "N", "N", "Ga", "Ga", "Ga", "Ga", "Ga", "Ga", "Ga", "N", "N", "N", "N", "N", "N", "N", "Al", "Al", "Al", "Al", "Al", "Al", "Al", "N", "N", "N", "N", "N", "N", "N", "Ga", "Ga", "Ga", "Ga", "Ga", "Ga", "Ga", "N", "N", "N", "N", "N", "N", "N", "Al", "Al", "Al", "Al", "Al", "Al", "Al", "N", "N", "N", "N", "N", "N", "N", "Ga", "Ga", "Ga", "Ga", "Ga", "Ga", "Ga", "N", "N", "N", "N", "N", "N", "N", "Al", "Al", "Al", "Al", "Al", "Al", "Al", "N", "N", "N", "N", "N", "N", "N", "Ti", "Ti", "Ti", "Ti", "Ti", "N", "Ru", "Ru", "Ru", "Ru", "Ti", "Ti", "Ti", "Ti", "Ru", "Ru", "Ru", "Ru", "Ti", "Ti", "Ti", "Ti", "Ru", "Ru", "Ru", "Ru", "Ti", "Ti", "Ti", "Ti", "Ru", "Ru", "Ru", "Ru", "Ti", "Ti", "Ti", "Ti"], "cartesian_positions_angstrom": [[0.7, 4.888, -13.984], [-6.335, 3.544, -13.913], [-3.19, 6.277, -13.852], [-2.34, 2.12, -13.93], [2.33, 2.954, -12.74], [-1.56, 4.473, -12.921], [-0.871, 0.419, -12.816], [-4.777, 1.701, -13.036], [-0.794, 6.875, -12.05], [2.908, 5.307, -12.234], [-3.763, 3.822, -12.288], [-0.1, 2.777, -12.016], [1.394, 4.115, -11.267], [-3.288, 6.25, -10.807], [4.476, 5.55, -10.937], [-2.309, 2.004, -10.497], [1.874, 6.624, -9.819], [0.436, 5.57, -10.493], [-1.498, 6.396, -9.96], [-4.77, 4.895, -10.933], [-0.138, 0.329, -9.939], [-4.993, 2.956, -10.316], [-0.444, 2.529, -9.882], [1.631, 2.758, -9.862], [0.02, 5.419, -7.372], [-1.578, 6.312, -7.944], [-3.162, 3.601, -8.109], [-0.103, 3.557, -7.888], [-0.019, 0.004, -7.363], [-4.692, 2.708, -7.214], [1.584, 2.741, -7.397], [1.65, 6.359, -7.877], [-3.128, 5.411, -7.304], [3.161, 5.437, -7.199], [-6.22, 3.583, -7.936], [3.274, 3.723, -8.087], [-1.632, 2.763, -7.172], [-1.651, 0.988, -7.86], [-4.709, 2.733, -5.342], [-3.148, 5.434, -5.397], [-1.59, 2.738, -5.312], [0.006, 5.444, -5.395], [-0.0, 0.006, -5.4], [1.585, 2.733, -5.43], [3.148, 5.434, -5.333], [-6.299, 3.645, -4.843], [3.147, 3.615, -4.824], [-3.152, 3.643, -4.78], [-1.568, 6.356, -4.853], [-1.566, 0.904, -4.809], [0.014, 3.636, -4.836], [1.565, 6.352, -4.815], [-6.291, 3.632, -2.846], [3.145, 3.632, -2.846], [-3.145, 3.632, -2.846], [-1.573, 6.356, -2.846], [-1.573, 0.908, -2.846], [0.0, 3.632, -2.846], [1.573, 6.356, -2.846], [-4.718, 2.724, -2.178], [-3.145, 5.448, -2.178], [-1.573, 2.724, -2.178], [0.0, 5.448, -2.178], [0.0, 0.0, -2.178], [1.573, 2.724, -2.178], [3.145, 5.448, -2.178], [-4.718, 2.724, -0.286], [-3.145, 5.448, -0.286], [-1.573, 2.724, -0.286], [0.0, 5.448, -0.286], [0.0, 0.0, -0.286], [1.573, 2.724, -0.286], [3.145, 5.448, -0.286], [-6.291, 3.632, 0.286], [3.145, 3.632, 0.286], [-3.145, 3.632, 0.286], [-1.573, 6.356, 0.286], [-1.573, 0.908, 0.286], [0.0, 3.632, 0.286], [1.573, 6.356, 0.286], [-6.291, 3.632, 2.252], [3.145, 3.632, 2.252], [-3.145, 3.632, 2.252], [-1.573, 6.356, 2.252], [-1.573, 0.908, 2.252], [0.0, 3.632, 2.252], [1.573, 6.356, 2.252], [-4.718, 2.724, 2.919], [-3.145, 5.448, 2.919], [-1.573, 2.724, 2.919], [0.0, 5.448, 2.919], [0.0, 0.0, 2.919], [1.573, 2.724, 2.919], [3.145, 5.448, 2.919], [-4.718, 2.724, 4.809], [-3.147, 5.45, 4.809], [-1.568, 2.728, 4.812], [0.0, 5.448, 4.812], [0.003, 0.0, 4.805], [1.571, 2.723, 4.806], [3.148, 5.447, 4.805], [-6.292, 3.631, 5.398], [3.139, 3.632, 5.388], [-3.148, 3.633, 5.386], [-1.576, 6.36, 5.394], [-1.57, 0.906, 5.384], [0.007, 3.633, 5.399], [1.576, 6.353, 5.389], [-1.561, 0.909, 7.33], [1.569, 6.342, 7.337], [-3.149, 3.635, 7.339], [3.127, 3.631, 7.337], [-1.582, 6.371, 7.349], [-6.289, 3.637, 7.355], [0.022, 3.63, 7.361], [-1.572, 2.724, 7.98], [-3.164, 5.458, 8.007], [3.162, 5.453, 8.016], [-0.016, 5.46, 8.012], [-4.72, 2.703, 8.011], [1.589, 2.71, 8.063], [0.002, 0.015, 8.058], [-1.499, 2.778, 9.841], [-3.253, 5.5, 9.872], [3.207, 5.453, 9.887], [-4.71, 2.636, 9.87], [-0.064, 5.413, 9.894], [0.013, 0.036, 9.946], [1.581, 2.738, 9.993], [-3.15, 3.628, 10.373], [0.023, 3.641, 10.445], [-1.657, 6.378, 10.469], [1.571, 6.259, 10.49], [3.109, 3.694, 10.591], [-1.548, 0.984, 10.538], [-6.227, 3.574, 10.572], [1.608, 5.2, 12.204], [-3.118, 3.661, 12.28], [-1.915, 6.273, 12.42], [-1.445, 1.463, 12.506], [-5.849, 3.313, 12.538], [-0.188, 5.536, 12.735], [-4.7, 5.348, 13.529], [-0.984, 3.915, 13.65], [-3.777, 1.516, 13.699], [0.014, 0.07, 13.838], [0.122, 6.385, 14.501], [0.799, 2.382, 14.526], [3.914, 4.978, 14.554], [-3.159, 3.727, 14.833], [1.608, 4.588, 15.54], [-2.32, 5.95, 15.572], [-5.494, 3.256, 15.587], [-1.553, 1.82, 15.639], [-3.904, 1.387, 16.485], [0.033, 0.043, 16.48], [-0.733, 4.132, 16.444], [3.136, 2.798, 16.464], [-3.122, 3.684, 17.442], [0.81, 2.326, 17.409], [0.033, 6.404, 17.409], [3.956, 5.021, 17.414], [1.593, 4.591, 18.347], [-2.324, 5.932, 18.346], [-1.548, 1.869, 18.332], [-5.485, 3.23, 18.351], [-3.9, 1.399, 19.261], [0.014, 0.051, 19.249], [-0.747, 4.127, 19.254], [3.168, 2.774, 19.26], [0.775, 2.34, 20.204], [-3.114, 3.637, 20.239], [3.978, 5.053, 20.178], [0.036, 6.396, 20.223]]}, "structure_relaxed_in_r2scan": {"lattice_angstrom": [[6.291, 5.448, 0.0], [-7.864, 2.724, 0.0], [0.123, 3.903, 35.035]], "species": ["Ru", "Ru", "Ru", "Ru", "Ti", "Ti", "Ti", "Ti", "Ru", "Ru", "Ru", "Ru", "N", "Ti", "N", "Ti", "N", "Ti", "N", "N", "Ti", "Ti", "N", "Ti", "N", "Ga", "Ga", "Ga", "N", "N", "N", "Ga", "N", "N", "Ga", "Ga", "N", "Ga", "Al", "Al", "Al", "Al", "Al", "Al", "Al", "N", "N", "N", "N", "N", "N", "N", "Ga", "Ga", "Ga", "Ga", "Ga", "Ga", "Ga", "N", "N", "N", "N", "N", "N", "N", "Al", "Al", "Al", "Al", "Al", "Al", "Al", "N", "N", "N", "N", "N", "N", "N", "Ga", "Ga", "Ga", "Ga", "Ga", "Ga", "Ga", "N", "N", "N", "N", "N", "N", "N", "Al", "Al", "Al", "Al", "Al", "Al", "Al", "N", "N", "N", "N", "N", "N", "N", "Ga", "Ga", "Ga", "Ga", "Ga", "Ga", "Ga", "N", "N", "N", "N", "N", "N", "N", "Al", "Al", "Al", "Al", "Al", "Al", "Al", "N", "N", "N", "N", "N", "N", "N", "Ti", "Ti", "Ti", "Ti", "Ti", "N", "Ru", "Ru", "Ru", "Ru", "Ti", "Ti", "Ti", "Ti", "Ru", "Ru", "Ru", "Ru", "Ti", "Ti", "Ti", "Ti", "Ru", "Ru", "Ru", "Ru", "Ti", "Ti", "Ti", "Ti", "Ru", "Ru", "Ru", "Ru", "Ti", "Ti", "Ti", "Ti"], "cartesian_positions_angstrom": [[0.688, 4.773, -14.094], [-6.361, 3.404, -14.012], [-3.215, 6.135, -13.957], [-2.382, 2.001, -14.013], [2.302, 2.796, -12.774], [-1.582, 4.382, -13.031], [-0.888, 0.236, -12.905], [-4.801, 1.584, -13.058], [-0.801, 6.732, -12.102], [2.864, 5.165, -12.36], [-3.763, 3.695, -12.308], [-0.12, 2.664, -12.179], [1.351, 4.021, -11.361], [-3.242, 6.061, -10.835], [4.47, 5.346, -11.037], [-2.388, 1.779, -10.63], [1.883, 6.58, -9.766], [0.467, 5.464, -10.396], [-1.466, 6.323, -9.938], [-4.807, 4.798, -10.967], [-0.226, 0.212, -9.935], [-4.97, 2.895, -10.309], [-0.485, 2.154, -10.197], [1.478, 2.744, -9.941], [0.026, 5.52, -7.24], [-1.573, 6.31, -7.916], [-3.142, 3.627, -8.139], [-0.006, 3.726, -7.982], [-0.021, 0.008, -7.354], [-4.679, 2.75, -7.216], [1.583, 2.737, -7.352], [1.646, 6.382, -7.832], [-3.137, 5.428, -7.301], [3.159, 5.432, -7.195], [-6.243, 3.607, -7.914], [3.223, 3.698, -8.104], [-1.558, 2.803, -7.267], [-1.663, 0.987, -7.902], [-4.702, 2.75, -5.35], [-3.15, 5.445, -5.409], [-1.571, 2.759, -5.385], [0.007, 5.472, -5.354], [-0.003, 0.016, -5.406], [1.578, 2.743, -5.427], [3.158, 5.442, -5.339], [-6.297, 3.65, -4.824], [3.146, 3.624, -4.804], [-3.136, 3.649, -4.786], [-1.58, 6.375, -4.819], [-1.56, 0.929, -4.81], [0.014, 3.651, -4.812], [1.583, 6.372, -4.788], [-6.291, 3.632, -2.846], [3.145, 3.632, -2.846], [-3.145, 3.632, -2.846], [-1.573, 6.356, -2.846], [-1.573, 0.908, -2.846], [0.0, 3.632, -2.846], [1.573, 6.356, -2.846], [-4.718, 2.724, -2.178], [-3.145, 5.448, -2.178], [-1.573, 2.724, -2.178], [0.0, 5.448, -2.178], [0.0, 0.0, -2.178], [1.573, 2.724, -2.178], [3.145, 5.448, -2.178], [-4.718, 2.724, -0.286], [-3.145, 5.448, -0.286], [-1.573, 2.724, -0.286], [0.0, 5.448, -0.286], [0.0, 0.0, -0.286], [1.573, 2.724, -0.286], [3.145, 5.448, -0.286], [-6.291, 3.632, 0.286], [3.145, 3.632, 0.286], [-3.145, 3.632, 0.286], [-1.573, 6.356, 0.286], [-1.573, 0.908, 0.286], [0.0, 3.632, 0.286], [1.573, 6.356, 0.286], [-6.291, 3.632, 2.252], [3.145, 3.632, 2.252], [-3.145, 3.632, 2.252], [-1.573, 6.356, 2.252], [-1.573, 0.908, 2.252], [0.0, 3.632, 2.252], [1.573, 6.356, 2.252], [-4.718, 2.724, 2.919], [-3.145, 5.448, 2.919], [-1.573, 2.724, 2.919], [0.0, 5.448, 2.919], [0.0, 0.0, 2.919], [1.573, 2.724, 2.919], [3.145, 5.448, 2.919], [-4.721, 2.724, 4.815], [-3.149, 5.451, 4.814], [-1.572, 2.728, 4.819], [-0.004, 5.448, 4.819], [-0.0, 0.001, 4.81], [1.568, 2.723, 4.813], [3.144, 5.449, 4.81], [-6.294, 3.631, 5.393], [3.138, 3.634, 5.381], [-3.15, 3.636, 5.385], [-1.58, 6.363, 5.388], [-1.572, 0.906, 5.381], [0.004, 3.632, 5.391], [1.574, 6.354, 5.382], [-1.562, 0.91, 7.339], [1.568, 6.342, 7.343], [-3.156, 3.636, 7.35], [3.125, 3.633, 7.338], [-1.591, 6.379, 7.355], [-6.296, 3.635, 7.362], [0.017, 3.63, 7.367], [-1.577, 2.726, 7.968], [-3.17, 5.461, 8.0], [3.16, 5.45, 8.005], [-0.024, 5.463, 7.981], [-4.726, 2.704, 7.999], [1.589, 2.712, 8.043], [-0.002, 0.018, 8.056], [-1.5, 2.776, 9.847], [-3.26, 5.499, 9.881], [3.206, 5.466, 9.894], [-4.721, 2.629, 9.876], [-0.072, 5.417, 9.875], [-0.001, 0.041, 9.977], [1.572, 2.738, 9.988], [-3.158, 3.628, 10.345], [0.023, 3.649, 10.4], [-1.665, 6.373, 10.454], [1.558, 6.252, 10.446], [3.1, 3.699, 10.594], [-1.562, 0.994, 10.536], [-6.232, 3.587, 10.56], [1.597, 5.149, 12.148], [-3.118, 3.634, 12.248], [-1.913, 6.25, 12.404], [-1.48, 1.448, 12.522], [-5.867, 3.369, 12.518], [-0.191, 5.51, 12.719], [-4.661, 5.376, 13.458], [-0.91, 3.887, 13.648], [-3.793, 1.475, 13.701], [0.026, 0.057, 13.827], [0.124, 6.383, 14.438], [0.835, 2.369, 14.515], [3.944, 4.975, 14.535], [-3.117, 3.695, 14.77], [1.636, 4.583, 15.522], [-2.306, 5.949, 15.536], [-5.469, 3.248, 15.547], [-1.524, 1.814, 15.582], [-3.895, 1.382, 16.438], [0.057, 0.038, 16.449], [-0.706, 4.145, 16.398], [3.168, 2.78, 16.425], [-3.096, 3.677, 17.373], [0.835, 2.321, 17.367], [0.051, 6.4, 17.366], [3.981, 5.015, 17.364], [1.621, 4.58, 18.317], [-2.302, 5.933, 18.312], [-1.524, 1.86, 18.28], [-5.457, 3.222, 18.312], [-3.873, 1.394, 19.198], [0.035, 0.047, 19.204], [-0.73, 4.115, 19.196], [3.207, 2.77, 19.201], [0.82, 2.33, 20.159], [-3.085, 3.634, 20.185], [3.995, 5.048, 20.146], [0.057, 6.38, 20.169]]}}], "notes_on_the_results": {"notes": ["in cell 1 one or more of the contact's atoms have at least four N neighbours, as in their nitride, which the mixed layer's thickness can miss; the barrier is that of this reacted interface", "in cells 1 and 2 the two interfaces together hold much more N than the semiconductor's formula gives, as the search could add and remove atoms; a real contact with less N to draw on could have another barrier", "in 1 of its 2 cells the two crystals have mixed, so the interface isn't abrupt: the barrier there is that of the mixed layer found, and not of the contact's own crystal and face, and the interface energy includes the heat of that reaction, as far as this thin cell and short search let it go", "the search could add or remove atoms at the chemical potentials given, as if from a reservoir, and the interface energy includes what that gained; had the two crystals been their only source, with pure elements left over or the alloy's proportions shifted, the same cells would give 3.02 J/m², or less if those elements reacted in turn"]}, "run_times": ["structure search with the learned potential PET-MAD, 2 runs (171 to 174 atoms): 630 to 654 s each on 16 vCPUs (Intel Xeon).", "r²SCAN relaxation in our DFT code, 2 runs (171 to 174 atoms): 257 to 396 s each on 16 vCPUs (AMD EPYC, Intel Xeon).", "r²SCAN single point in our DFT code (171 atoms): 590 s on 16 vCPUs (AMD EPYC).", "r²SCAN single point in our DFT code (174 atoms): 216 s on 16 vCPUs (AMD EPYC)."]}